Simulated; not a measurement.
{"step": "CHCHCHCHCHCHCC* → CHCHCHCC* + CHCHCH*", "face": "Cu(111)", "about": "Part of a network of reactions for the thermal atomic layer deposition of Cu on itself. The slab was cut from the crystal at rev-vdW-DF2's lattice (a = 3.608 Å), and is 6.2 Å thick, with its lowest 50% of atoms held. In rev-vdW-DF2's tests of this slab with Cl, CO and an adatom, a finer k-mesh than the energies' moved an energy of adsorption by up to 0.02 eV (1.4%), a wider cell (where the site was the same) by 0.03 eV (2.2%), and more held layers by 0.04 eV (3.0%), where the percentages are of those energies' mean size.", "method": "Plane-wave PAW DFT in our DFT code. rev-vdW-DF2 made the structures and vibrations, from starts that learned potentials proposed, and r²SCAN+rVV10, optB88-vdW and RPBE are single points on those structures. optB88-vdW is close kin to rev-vdW-DF2, so their agreement shows little, and RPBE has no dispersion, so it binds large fragments too weakly. A star marks what is adsorbed. Each fragment is alone in its cell on a clean face, where a film that grows is crowded and rough. Energies are electronic, with no zero-point energy unless they say so. The slab is Cu64, with its lowest 32 atoms held, in a cell of 0.90 nm² by 22.5 Å, with a dipole correction. Its k-mesh is 2×2 shifted for structures and 4×4 shifted for energies, which are extrapolated from a Gaussian smearing of 0.2 eV. Each energy had a search for lower electronic states. rev-vdW-DF2's also tested for a magnet, and the other methods have spin only where it found one. Wavenumbers are with the slab held still, so by the reduced mass the stretch of a bond to one of its atoms is too low, by up to about half where that atom is much the lighter. Reactants and products are each at their lowest found, and apart, from runs that aren't among those timed here. Atoms count as bonded within 1.22 times the sum of their covalent radii plus 0.1 Å, and hollows of different stacking aren't told apart.", "search": "The learned potential PET-MAD began 18 scans and 40 guesses with the bonds half made, and refined the lowest, which it also tried at 24 other places. Another learned potential climbed from 32 copies of the lowest tops. DFT tried 3 of the lowest paths, and a lower one may exist. Moves between sites and conformers are taken to be faster than the step. One calculator jumped between all these structures, which is the likely cause of any warning on its trajectory's energy.", "known_errors": ["Against 15 barriers of small molecules on Ru, Rh, Ir and NiAl, derived from measurements (three are those of functionals that match molecular beams, one of them RPBE), the mean absolute error was 0.41 eV (46% of the mean size) in rev-vdW-DF2, 0.50 (55%) in r²SCAN+rVV10, 0.35 (39%) in optB88-vdW and 0.16 (18%) in RPBE. On average rev-vdW-DF2 put the 7 from the gas 0.56 eV (77%) too low, the 5 splittings on the surface 0.29 eV (31%) too low and the 3 recombinations 0.28 eV (22%) too high. In rev-vdW-DF2, 29 differences between them of over 0.2 eV (0.87 on average) were 58% off, and 86% had the right sign. So rev-vdW-DF2 missed our pass mark (0.2 eV and 25%, with differences under 50% off and 85% right in sign). RPBE met it. Trends between faces are barely tested. No measured case had a halogen, a precursor or a large ligand, or was on Mo or a silicide.", "A random 162 steps were searched again on PET-MAD alone, about three times as hard and from another seed. In rev-vdW-DF2 its top was over 0.1 eV lower (about 14% of a typical barrier) in 24, and that much higher in 11. Only 10 of the lower ones were converged saddles that lead to the products, and those were at most 0.5 eV lower.", "As a test of the program alone, VASP made r²SCAN+rVV10 single points on the same structures for 1099 steps of smaller fragments without spin. Its barriers differed from our DFT code's by a mean 0.004 eV (0.6% of their mean size), and by at most 0.03."], "outcome": "The top is a saddle that was converged on DFT's forces, with a negative curvature along its mode. DFT relaxations from its two sides gave the structures before and after it. Those could stop at 0.05 eV/Å, so either may be a shelf and no true minimum.", "top_above_the_reactants_eV": {"rev-vdW-DF2": 1.45, "r²SCAN+rVV10": 1.51, "optB88-vdW": 1.44, "RPBE": 1.29, "range": "0.22 eV, 15% of their mean size (0.07 eV without RPBE)"}, "reaction_energy_eV": {"rev-vdW-DF2": 1.23, "r²SCAN+rVV10": 1.2, "optB88-vdW": 1.23, "RPBE": 0.93, "range": "0.30 eV, 26% of their mean size (0.03 eV without RPBE)", "signs": "agree"}, "rates": {"about": "By transition-state theory, at kT/h over the highest in free energy of the top and the two sides, with no tunnelling, diffusion or count of equivalent paths. Where two fragments meet, a constant is per site, and is to be multiplied by both coverages. The adsorbate's atoms vibrate harmonically on a rigid slab, with imaginary modes and those under 50 cm⁻¹ raised to that, which understates the entropy of what is loosely bound.", "°C": [200, 300, 400], "forward": {"rev-vdW-DF2_zero_point_change_to_the_top_eV": -0.09, "rev-vdW-DF2_prefactor_over_the_top_at_300_°C_per_s": "6.0e+12", "log10_rate_constant_per_s": {"rev-vdW-DF2": [-1.8, 0.8, 2.6], "r²SCAN+rVV10": [-2.4, 0.3, 2.2], "optB88-vdW": [-1.7, 0.9, 2.7], "RPBE": [-0.1, 2.2, 3.8], "range": [2.3, 1.9, 1.6], "range_without_RPBE": [0.7, 0.6, 0.5]}}, "backward": {"rev-vdW-DF2_zero_point_change_to_the_top_eV": 0.02, "rev-vdW-DF2_prefactor_over_the_top_at_300_°C_per_s": "3.8e+12", "log10_rate_constant_per_s": {"rev-vdW-DF2": [10.0, 10.5, 10.8], "r²SCAN+rVV10": [9.0, 9.7, 10.1], "optB88-vdW": [10.1, 10.5, 10.8], "RPBE": [8.5, 9.2, 9.7], "range": [1.6, 1.3, 1.1], "range_without_RPBE": [1.1, 0.8, 0.7]}}}, "in_rev-vdW-DF2": {"apart": {"CHCHCHCHCHCHCC*": "C to 3 Cu (×2); C to 1 Cu (×5)", "CHCHCH*": "C to 3 Cu (×2); C to 1 Cu", "CHCHCHCC*": "C to 3 Cu (×2); C to 1 Cu"}, "along_the_path": {"before": {"eV_against_the_top_on_the_structures_mesh": -1.49, "parting_C7–C9_Å": 1.42, "bonded": "C to 3 Cu (×2); C to 1 Cu (×4)"}, "top": {"eV_against_the_top_on_the_structures_mesh": 0.0, "parting_C7–C9_Å": 2.3, "bonded": "C to 3 Cu (×2); C to 1 Cu (×2); C to 2 Cu (×2)"}, "after": {"eV_against_the_top_on_the_structures_mesh": -0.07, "parting_C7–C9_Å": 2.87, "bonded": "C to 3 Cu (×3); C to 1 Cu (×2); C to 2 Cu"}}, "at_the_top": {"bonds_to_the_slab_Å": {"C1–Cu(s)": [1.95, 2.01, 2.06], "C2–Cu(s)": [2.25], "C7–Cu(s)": [2.0, 2.15], "C9–Cu(s)": [1.95, 2.21], "C11–Cu(s)": [2.21], "C13–Cu(s)": [1.97, 2.16, 2.28]}, "own_bonds_Å": {"C1–C2": 1.28, "C2–C3": 1.38, "C3–C5": 1.39, "C5–C7": 1.42, "C9–C11": 1.43, "C11–C13": 1.41}, "bader_charge_e": -1.52, "bader_charges_e": {"C1": -0.33, "C2": -0.37, "C3": 0.04, "C5": 0.01, "C7": -0.31, "C9": -0.33, "C11": -0.06, "C13": -0.39}, "work_function_eV": {"clean": 5.02, "with_it": 4.14}, "d_band_centre_of_the_bonded_atoms_when_clean_eV": -2.44, "largest_move_of_a_slab_atom_Å": 0.19, "wavenumbers_cm-1": "197i 96 113 154 202 219 220 237 295 318 348 377 387 433 445 493 625 684 713 723 803 830 900 917 945 1017 1087 1089 1176 1188 1212 1246 1358 1382 1438 1820 2917 2932 2964 3014 3017 3049", "structure_Å": "C1 0.00 0.00 1.36; C2 0.76 -0.68 2.13; C3 1.46 -1.40 3.08; H4 0.99 -1.52 4.06; C5 2.71 -1.97 2.87; H6 3.11 -2.53 3.73; C7 3.58 -1.89 1.75; H8 4.60 -2.19 2.05; C9 3.95 0.37 1.64; H10 3.09 0.61 2.28; C11 5.23 0.71 2.18; H12 5.23 1.25 3.13; C13 6.46 0.42 1.55; H14 7.33 0.68 2.18; Cu(s) -0.03 1.47 0.08; Cu(s) 1.27 -0.80 -0.05; Cu(s) -1.28 -0.80 0.03; Cu(s) 2.62 -3.00 0.17; Cu(s) 3.78 -0.80 0.09; Cu(s) 5.07 1.54 0.13; Cu(s) 6.44 -0.83 0.03; Cu(s) 7.57 1.47 0.03"}}, "run_times": ["a search for a fragment's poses with the learned potential PET-MAD (78 atoms): 843 s on 16 vCPUs (AMD EPYC).", "a search for a step's saddles with the learned potential PET-MAD (78 atoms): 3,248 s on 16 vCPUs (Intel Xeon).", "rev-vdW-DF2 search for a saddle and its ends in our DFT code, with the learned potential PET-MAD choosing the steps (78 atoms): 908 s on 16 vCPUs (AMD EPYC).", "rev-vdW-DF2 relaxation of a slab in our DFT code (64 atoms): 33 s on 16 vCPUs (AMD EPYC).", "rev-vdW-DF2 single point on a slab in our DFT code, with a search for lower electronic states, 3 runs (64 to 78 atoms): 61 to 409 s each on 16 vCPUs (AMD EPYC, Intel Xeon).", "r²SCAN+rVV10 single point on a slab in our DFT code, with a search for lower electronic states, 2 runs (64 to 78 atoms): 156 to 876 s each on 16 vCPUs (AMD EPYC, Intel Xeon).", "optB88-vdW single point on a slab in our DFT code, with a search for lower electronic states, 2 runs (64 to 78 atoms): 51 to 89 s each on 16 vCPUs (AMD EPYC).", "RPBE single point on a slab in our DFT code, with a search for lower electronic states, 2 runs (64 to 78 atoms): 42 to 103 s each on 16 vCPUs (AMD EPYC, Intel Xeon).", "searches for saddles and their ends with a learned potential, and not DFT (78 atoms): 21 s on one shared H100.", "rev-vdW-DF2 force constants of an adsorbate by finite differences in our DFT code, 3 runs (78 atoms): 511 to 758 s each on 16 vCPUs (Intel Xeon)."]}